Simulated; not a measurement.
{"formula": "Sr2CeIrO6", "space_group": "P2_1/c", "property": "relaxed structure and formation energy", "method": {"name": "r²SCAN", "program": "Our DFT code, and our DFT code for spin–orbit coupling, in r²SCAN's locally collinear form", "known_error": "On oxides and halides in our tests, it missed measured formation enthalpies by 0.07 eV per atom and volumes by 1% on average."}, "notes": ["The values with spin–orbit coupling rest on a further run, with no atom moved and the spins started along c. All the others leave it out. In our tests on six compounds, our DFT code and VASP differed by 0.01 eV per atom on average in the coupling's effect on the formation energy.", "The hull is built from a list of measured and predicted phases of these elements, in the same method. Most of those were relaxed by a learned potential and then loosely by DFT, which in a few left the potential's cell as it was.", "In our tests the cohesive energies of 22 transition metals missed by 0.4 eV per atom on average, and a compound carries its elements' errors in proportion.", "A label such as O1 counts that element's sites, in the structure's order.", "The formation energy is relative to fcc Sr (ferromagnetic in r²SCAN, unlike the real metal; the moments lower that metal by about 8 meV per Sr atom), fcc Ce, fcc Ir and O₂ molecules.", "Our list of phases has no other structure of this formula, so none was compared.", "r²SCAN leaves the 4f electron of trivalent Ce at the Fermi level, which can make an insulator a metal. A partly filled 4f shell has several states in r²SCAN, and a calculation can end in one that is up to 0.1 eV per atom above the lowest.", "Its two gaps alone don't show whether spin–orbit coupling has inverted the bands.", "Without a U, r²SCAN can turn an insulating oxide or halide with moments into a metal.", "The magnetic orders were compared without spin–orbit coupling, which is strong on Ir, and can change which is lowest.", "r²SCAN can give a metal moments that are too large, or that the real one lacks, and can choose the wrong order."], "caution": "Some of these results are doubtful; see the notes after them.", "values": {"formation_energy_eV_per_atom": -2.641, "energy_above_hull_meV_per_atom": 15, "cohesive_energy_eV_per_atom": 5.81, "band_gap_eV": 0.0, "states_at_fermi_level_per_eV_per_atom": 0.16, "unenhanced_sommerfeld_coefficient_mJ_per_K2_per_mol_of_atoms": 0.37, "density_g_per_cm3": 7.1, "volume_Å3_per_atom": 14.12, "magnetic_order": "ferromagnetic", "kind_of_order_is_decided_in_this_method": false, "net_moment_μB_per_formula_unit": 1.0, "formation_energy_with_spin_orbit_eV_per_atom": -2.664, "band_gap_with_spin_orbit_eV": 0.22, "dimensions_of_bonding": 3, "is_polar": false, "nearest_neighbours_Å": {"Ir–O": 1.98, "Ce–O": 2.2, "Sr–O": 2.56}, "neighbours": {"Sr": "10 O at 2.56 to 3.32 Å [2 more O at 3.48 to 3.54 Å]", "Ce": "6 O (2 at 2.20, 2 at 2.23 and 2 at 2.25 Å) [CeO₆ octahedron]", "Ir": "6 O (2 at 1.98, 2 at 1.99 and 2 at 2.04 Å) [IrO₆ octahedron]", "O1": "1 Ir at 1.98 Å, 1 Ce at 2.23 Å and 4 Sr (2 at 2.56 to 2.67 and 2 at 3.30 to 3.32 Å)", "O2": "1 Ir at 2.04 Å, 1 Ce at 2.20 Å and 3 Sr (1 at 2.56, 1 at 2.76 and 1 at 2.96 Å)", "O3": "1 Ir at 1.99 Å, 1 Ce at 2.25 Å and 3 Sr (1 at 2.56, 1 at 2.77 and 1 at 2.90 Å)"}, "shortest_distances_of_other_pairs_Å": {"Sr–Ir": 3.4, "Sr–Ce": 3.42}, "lowest_mixture_of_other_formulas": [{"formula": "Sr7Ir4O15", "space_group": "P2_1", "share_of_atoms": 0.65, "formation_energy_eV_per_atom": -2.135, "structure_is_by_analogy": true}, {"formula": "CeO2", "space_group": "Fm-3m", "share_of_atoms": 0.263, "formation_energy_eV_per_atom": -3.718, "structure_is_from": "the Materials Project"}, {"formula": "Sr2CeO4", "space_group": "Pbam", "share_of_atoms": 0.087, "formation_energy_eV_per_atom": -3.335, "structure_is_from": "the Materials Project"}], "energy_above_that_mixture_meV_per_atom": 15}, "measured": ["Measured at an unlisted temperature: a = 5.834 Å, b = 5.844 Å, c = 10.093 Å and β = 125.12° (Harada et al., Journal of Physics: Condensed Matter 12, 3229, 2000; COD 1521115). The relaxed volume is 0.3% larger. In the measured cell, the relaxed fractional coordinates put every atom within 0.19 Å of its measured place.", "Measured: band gap 0.3 eV (activation fit to high-temperature resistivity).", "Measured: volume 14.07 Å³/atom (diffraction)."], "structure": {"cell": {"a": 5.841, "b": 5.877, "c": 10.042, "beta": 124.99}, "sites": [["Sr", "4e", 0.2628, 0.0368, 0.7516], ["Ce", "2a", 0, 0, 0], ["Ir", "2d", 0.5, 0, 0.5], ["O", "4e", 0.1887, 0.0178, 0.266], ["O", "4e", 0.2668, 0.7066, 0.0411], ["O", "4e", 0.3438, 0.2293, 0.0418]], "relaxed_in": "r²SCAN", "before_relaxation": {"source": "a measured one from the Crystallography Open Database", "space_group": "P2_1/c", "cell": {"a": 5.834, "b": 5.844, "c": 10.093, "beta": 125.12}, "sites": [["Sr", "4e", 0.258, 0.03, 0.755], ["Ce", "2a", 0, 0, 0], ["Ir", "2d", 0.5, 0, 0.5], ["O", "4e", 0.17, 0.01, 0.26], ["O", "4e", 0.28, 0.71, 0.04], ["O", "4e", 0.33, 0.23, 0.02]]}}, "notes_on_the_results": {"notes": ["DFT reaches this structure both by itself and after a learned potential has taken the relaxation's first steps. No distortion of lower symmetry was looked for, except any that an order of spins or orbitals brings, so the crystal may be unstable against one.", "The states at the Fermi level are averaged over about 0.1 eV. Its bands overlap so little that this average may be what gives it most of them, so they and the Sommerfeld coefficient are only rough.", "Through its 10 O, Sr shares faces with 2 Sr, 2 Ce and 2 Ir, edges with 4 Sr, 2 Ce and 2 Ir, and corners with 8 Sr. Through its 6 O, Ce shares faces with 4 Sr, edges with 4 Sr, and corners with 6 Ir. Through its 6 O, Ir shares faces with 4 Sr, edges with 4 Sr, and corners with 6 Ce.", "The relaxed crystal is itself among the listed phases, one from the Materials Project, and the Materials Project or the COD lists a sample in its space group.", "The magnetic order is undecided, since the lowest states are too close to rank with confidence.", "Any gap is under 0.05 eV, as the valence and conduction bands touch or nearly do. They are at most 0.01 eV apart.", "Spin–orbit coupling takes its largest spin moment from 0.49 to 0.12 μB.", "The run with the coupling has a gap of 0.22 eV, and the ground state has none without it, where one under 0.05 eV counts as none. With the coupling, single spins ended up to 55° from their starting order and axis, so its changes include that.", "With spin–orbit coupling, Ir's spin density can point many ways within each atom, and r²SCAN has no unique form for that. The run with it takes the locally collinear form, which follows the spin's direction at each point. The gap and Ir's spin can depend strongly on that choice, and on the code. The projected form, which is our DFT code's default and takes only the spin along one axis, tends to give narrower gaps, and the multicollinear form wider ones. None is known to be the most accurate. We haven't tested this form's energies or densities of states against another code."]}, "run_times": {"relaxation_and_ground_state": ["Our DFT code, r²SCAN single point, 3 runs (20 atoms): from 29 s (72 k-points, light settings) to 56 s (36 k-points, spin-polarised) on 4 vCPUs (AMD EPYC), summing to 2.2 min.", "Our DFT code, r²SCAN single point, 16 runs: from 17 s (20 atoms, 72 k-points, spin-polarised, light settings) to 3.6 min (40 atoms, 168 k-points, spin-polarised) on 16 vCPUs (AMD EPYC), summing to 18 min.", "Our DFT code, r²SCAN relaxation, 3 runs (20 atoms): from 90 s (150 k-points, 7 steps) to 4.4 min (150 k-points, spin-polarised, 10 steps) on 16 vCPUs (AMD EPYC), summing to 8.7 min.", "Our DFT code, r²SCAN single point with band energies, 3 runs (20 atoms, 336 k-points, spin-polarised): from 94 s (bands at 28 k-points) to 2.9 min (bands at 243 k-points) on 16 vCPUs (AMD EPYC), summing to 6.2 min.", "Our DFT code, r²SCAN single point with band energies (20 atoms, 64 k-points, bands at 16 k-points, with the density of states on a finer mesh, spin-polarised): 50 s on 16 vCPUs (Intel Xeon).", "Our DFT code, r²SCAN+SOC single point with band energies (20 atoms, 64 k-points, bands at 16 k-points, with a search for the band edges over many further k-points, with the density of states on a finer mesh): 7.3 min on 16 vCPUs (Intel Xeon).", "Together these used 11 vCPU-hours."]}}